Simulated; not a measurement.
{"formula": "K2HfSnTe4", "space_group": "P2/m", "property": "effective masses", "method": {"name": "r²SCAN+rVV10 without spin–orbit coupling or phonons, as the bare bands' conductivity masses, averaged over each edge's carriers at 300 K", "program": "The DFT code and BoltzTraP2 26.3.1", "known_error": "Our tests don't cover masses that fail their checks, or that are from a gap under 0.1 eV."}, "caution": "Some of these results are doubtful; see the notes after them.", "values": {"electron_mass_mₑ": null, "hole_mass_mₑ": null}, "structure": {"cell": {"a": 7.781, "b": 4.339, "c": 8.331, "beta": 106.48}, "sites": [["K", "1a", 0, 0, 0], ["K", "1e", 0.5, 0.5, 0], ["Hf", "1f", 0, 0.5, 0.5], ["Sn", "1g", 0.5, 0, 0.5], ["Te", "2m", 0.2165, 0, 0.6992], ["Te", "2n", 0.2415, 0.5, 0.2942]], "relaxed_in": "r²SCAN+rVV10", "starting_structure": "a calculated one from the Alexandria database"}, "ground_state": {"method": "r²SCAN+rVV10", "program": "dft", "energy_above_hull_meV_per_atom": 0, "magnetic_order": "none"}, "notes_on_the_results": {"notes": ["Carrier masses, by BoltzTraP2 on the DFT code's bands in r²SCAN+rVV10 without spin–orbit coupling, whose gap is 0.08 eV. They are averaged over the carriers in all of a band edge's valleys at 300 K, with one relaxation time. Below, k is in the reciprocal axes of the conventional cell. The figures in these notes are only a guide, and aren't given as values.", "Electrons, whose edge lies at the zone-boundary point k = (0.5, 0, −0.5): 0.19 mₑ along b, 1.23 at 2° from [101] and 43.2 at 2° from [10−1], with a harmonic mean of 0.49. Their density-of-states mass, with all bands and valleys, is 1.56 mₑ. At the edge's own wavevector, the next band lies 1.07 eV higher. Among the states within 0.1 eV of the edge, that vertical distance falls to about 0.97 eV.", "Holes, whose edge lies at the zone-boundary point k = (0.5, 0, 0): 0.15 mₑ at 2° from a, 0.33 along b and 2.24 at 2° from the normal to the ab plane, with a harmonic mean of 0.30. Their density-of-states mass, with all bands and valleys, is 0.43 mₑ. At the edge's own wavevector, the next band lies 0.93 eV lower. Among the states within 0.1 eV of the edge, that vertical distance falls to about 0.85 eV.", "With a gap under 0.1 eV the masses are unsure, since a slight error in the levels could close it, or change a light mass greatly.", "The remaining notes are on the crystal's structure and ground state.", "In r²SCAN+rVV10, a gap as narrow as this crystal's is often half the real one, or less."]}, "run_times": {"this_property": ["r²SCAN+rVV10 single point with band energies, 6 runs (8 atoms, 80 k-points): from 7 s (bands at 63 k-points) to 22 s (bands at 253 k-points) on 16 vCPUs, summing to 79 s.", "BoltzTraP2, band interpolation and Boltzmann transport (8 atoms, 2 bands, 649 irreducible k-points): 22 s on 4 vCPUs (Intel Xeon).", "Together these used 23 vCPU-minutes."]}}